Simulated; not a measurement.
{"formula": "MgZr2Rh", "space_group": "P4mm", "property": "orbital make-up of the electronic states", "method": {"name": "r²SCAN, with Löwdin's projections of the states", "program": "our DFT code", "known_error": "In our tests on 61 crystals, our DFT code and VASP agreed within 0.05 eV on a centre and 1 point on a share nine times in ten, but another choice of orbitals often changes a share by 10 to 60% of itself, and typically moves a centre by 0.1 eV, or by 0.3 for an early metal's d and 0.7 for a metal's p."}, "notes": ["Our DFT code projects the states on free atoms' orbitals, made orthogonal by Löwdin's method, and our own script averages over energy, so counts and shares are approximate.", "A shell's centre is the mean energy of the middle 80% of its filled states, over all its element's atoms, and its marks are the means around their 10% and 90% points. Its count includes its share of the bonds, so a formally empty shell has one too.", "Energies are from the Fermi level, and states are counted down to −12 eV, or −17 for Zr 4d. A shell may have gaps between its marks, so its centre is a mean and needn't be a level. Weight in a distant band can pull a mark far out, and the centre too.", "Densities of states are of both spins, and are converged to about 5%, except beside narrow peaks and in dips. Those at the Fermi level are averaged over about 0.1 eV, so beside a steep edge they take in its tail.", "The rest of the states lies in shells that aren't named, such as most elements' outer s, or in no orbital, as between the atoms. Most metals' empty p shells aren't projected on, so their neighbours' counts and shares take in part of that weight."], "structure": {"cell": {"a": 3.251, "c": 7.445}, "sites": [["Mg", "1a", 0, 0, 0], ["Zr", "1a", 0, 0, 0.4146], ["Zr", "1b", 0.5, 0.5, 0.6974], ["Rh", "1b", 0.5, 0.5, 0.2122]], "relaxed_in": "r²SCAN", "starting_structure": "a calculated one from the Alexandria database"}, "values": {"filled_shells": {"Zr 4d": {"electrons_per_atom": 3.1, "centre_eV": -1.6, "lower_mark_eV": -3.6, "upper_mark_eV": -0.4}, "Rh 4d": {"electrons_per_atom": 8.5, "centre_eV": -2.73, "lower_mark_eV": -3.9, "upper_mark_eV": -1.3}}, "states_at_the_fermi_level_per_eV_per_atom": 0.4, "mean_states_per_eV_per_atom_in_ranges_from_the_fermi_level": {"−1.5 to 0 eV": 0.88, "−0.3 to 0 eV": 0.58, "0 to 0.3 eV": 0.44, "0 to 1.5 eV": 0.73}, "shares_at_the_fermi_level_percent": {"Zr 4d": 62, "Rh 4d": 10, "the rest": 28}, "states_at_the_fermi_level_per_eV_per_atom_of_its_element": {"Zr 4d": 0.49, "Rh 4d": 0.16}}, "ground_state": {"method": "r²SCAN", "program": "our DFT code", "energy_above_hull_meV_per_atom": 26, "magnetic_order": "none"}, "notes_on_the_results": {"notes": ["Within 1.5 eV of the Fermi level the density of states, per eV and atom and averaged over about 0.1 eV, is highest (1.46) at −0.95 eV. It stays above half of that from −1.23 to −0.28 eV. Within 1.5 eV of the Fermi level it is lowest (0.40) at the Fermi level."]}, "run_times": {"this_property": ["Our DFT code, r²SCAN single point with density of states (4 atoms, 605 k-points, 3,600-point k-mesh for the density of states): 32 s on 4 vCPUs (AMD EPYC)."]}}